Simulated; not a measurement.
{"formula": "C8H5FeNO2", "space_group": "P2_12_12_1", "property": "refractive index and optical absorption", "method": {"name": "r²SCAN+rVV10 by independent particles, moved to HSE06's gap, without excitons, local fields, phonons or spin–orbit coupling", "program": "dft"}, "notes": ["The onsets rest on HSE06's gap, which is too narrow in such crystals, and leave out excitons, which lower a real edge and so take back much of that error, or reverse it. In our two tests, that gap lay 0.3 and 0.4 eV above the measured edge of absorption.", "The remaining notes are on the crystal's structure and ground state.", "In a crystal of molecules, the gap in r²SCAN+rVV10 was typically 35 to 45% narrower than by G₀W₀ in our tests."], "caution": "Some of these results are doubtful; see the notes after them.", "structure": {"cell": {"a": 5.716, "b": 10.279, "c": 12.794}, "sites": [["N", "4a", 0.1978, 0.0483, 0.1727], ["H", "4a", 0.0275, 0.8949, 0.8394], ["H", "4a", 0.0271, 0.5542, 0.4928], ["H", "4a", 0.0373, 0.4835, 0.9178], ["H", "4a", 0.1366, 0.7449, 0.1818], ["H", "4a", 0.1681, 0.169, 0.4679], ["Fe", "4a", 0.0946, 0.4735, 0.1381], ["C", "4a", 0.007, 0.6326, 0.0434], ["C", "4a", 0.0859, 0.0177, 0.2448], ["C", "4a", 0.1004, 0.8502, 0.3984], ["C", "4a", 0.1191, 0.5347, 0.9819], ["C", "4a", 0.1237, 0.4002, 0.6102], ["C", "4a", 0.1538, 0.4862, 0.5231], ["C", "4a", 0.1682, 0.6731, 0.122], ["C", "4a", 0.2247, 0.6261, 0.7136], ["O", "4a", 0.0994, 0.6862, 0.764], ["O", "4a", 0.2298, 0.7707, 0.4228]], "relaxed_in": "r²SCAN+rVV10", "starting_structure": "a measured one from the Crystallography Open Database"}, "values": {"refractive_index_at_long_wavelengths": 1.77, "electronic_permittivity": 3.14, "refractive_index_at_589_nm": 1.81, "refractive_index_at_589_nm_by_polarisation": {"along a": 1.8, "along b": 1.82, "along c": 1.8}, "birefringence_at_long_wavelengths": 0.016, "birefringence_at_589_nm": 0.023, "abbe_number": 33, "onset_of_direct_absorption_at_1_per_μm_eV": 5.1, "onset_above_band_gap_eV": 0.02, "onset_of_direct_absorption_at_10_per_μm_eV": 5.16, "direct_absorption_at_589_nm_per_μm": 0, "efficiency_of_an_ideal_solar_cell_0.5_μm_thick_by_direct_absorption_percent": 0.0}, "ground_state": {"method": "r²SCAN+rVV10", "program": "dft", "energy_above_hull_meV_per_atom": 319, "magnetic_order": "none"}, "notes_on_the_results": {"notes": ["The shift to HSE06's gap, of 1.56 eV, is probably set by d or f levels. It would then be false for the other transitions, and this spectrum far from the real one.", "Every transition is moved up by 1.56 eV, which makes the least direct gap 5.10 eV, as in HSE06. The band gap in HSE06 is 5.07 eV, and without phonons nothing is absorbed between the two.", "The transition across r²SCAN+rVV10's least direct gap, at Γ, is weak: its Kane energy 2|p|²/m is 0.12 eV, as a mean over polarisations (0.00 along a, 0.00 along b and 0.35 along c). The first transition at that point whose mean Kane energy is 1 eV or more lies 1.01 eV higher. But absorption is strong just above that gap, so the transition across the least direct gap doesn't describe the edge.", "The polarisations' onsets lie close together: their spread, from where one reaches 1 per μm to where all do, is 0.04 eV.", "Up to 12 eV, the mean ε₂, smoothed by 0.1 eV, has 7 peaks, of which the lowest in energy and the most prominent are 0.85 at 5.3 eV, 7.9 at 6.9 eV, 4.6 at 7.5 eV and 4.0 at 8.8 eV.", "If this gap lies between the filled and the empty d levels of Fe, HSE06 may overstate it, since in pyrite it sets such levels over 1 eV farther apart than GW does (Zhang and Jiang, 2021, Front. Chem. 9, 747972). The onsets would then be too high, and the index too low.", "The remaining notes are on the crystal's structure and ground state.", "Its volume ends 5% smaller than in the measured structure from which it began. The calculation leaves out thermal and zero-point expansion."], "on_the_method": {"known_error": "In our test on pyrite, in which so large a shift was set by d levels, this method put the edge of absorption over 1 eV too high."}}, "run_times": {"this_property": ["HSE06 single point with band energies (68 atoms, 8 k-points, bands at 5 k-points): 50 s on 32 vCPUs (Intel Xeon).", "r²SCAN+rVV10 single point with independent-particle optics (68 atoms, 45 k-points, 334 bands, k·p interpolation between the k-points): 2.6 min on 16 vCPUs (Intel Xeon).", "r²SCAN+rVV10 single point with independent-particle optics (68 atoms, 45 k-points, 1 k-point for the optics, 126 empty bands): 85 s on 16 vCPUs (Intel Xeon).", "Together these used 91 vCPU-minutes."]}}